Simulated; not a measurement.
{"formula": "MoRu3", "space_group": "Pmm2", "property": "electric field gradients and quadrupole couplings", "method": {"name": "r²SCAN", "program": "dft", "known_error": "In our tests on 74 crystals, 83 quadrupole couplings of various elements lay typically 10% from the measured ones, and within 25% four times in five, though small ones can be far off."}, "notes": ["The gradients are for atoms at rest. Vzz is the tensor's principal value of largest size. A coupling is the size of eQVzz/h, for the isotope's tabulated quadrupole moment Q (Stone, IAEA, INDC(NDS)-0833, 2021). A site's number counts its element's sites in the structure's order."], "caution": "Some of these results are doubtful; see the notes after them.", "values": {"sites": {"Mo": {"Vzz_1e21_V_per_m2": 2.71, "asymmetry": 0.72, "Vzz_axis": "along c", "isotope": "95Mo", "quadrupole_coupling_size_MHz": 1.44, "highest_NQR_line_MHz": 0.4}, "Ru1": {"Vzz_1e21_V_per_m2": -2.63, "asymmetry": 0.97, "isotope": "101Ru", "quadrupole_coupling_size_MHz": 29.3, "highest_NQR_line_MHz": 7.78}, "Ru2": {"Vzz_1e21_V_per_m2": 0.75, "asymmetry": 0.84, "isotope": "101Ru", "quadrupole_coupling_size_MHz": 8.35, "highest_NQR_line_MHz": 2.27}, "Ru3": {"Vzz_1e21_V_per_m2": -3.2, "asymmetry": 0.63, "isotope": "101Ru", "quadrupole_coupling_size_MHz": 35.6, "highest_NQR_line_MHz": 10.0}}}, "structure": {"cell": {"a": 2.746, "b": 4.328, "c": 4.708}, "sites": [["Mo", "1a", 0, 0, 0], ["Ru", "1b", 0, 0.5, 0.3373], ["Ru", "1c", 0.5, 0, 0.4903], ["Ru", "1d", 0.5, 0.5, 0.8324]], "relaxed_in": "r²SCAN", "starting_structure": "a calculated one from the Alexandria database"}, "ground_state": {"method": "r²SCAN", "program": "dft", "energy_above_hull_meV_per_atom": 36, "magnetic_order": "none"}, "notes_on_the_results": {"notes": ["By Löwdin's projections, Mo's d orbitals hold 5.20 electrons, and dxy + dx²−y² − (dxz + dyz)/2 − dz² is +0.07, with z along the axis of Vzz. These counts move charge from anions to cations, so they compare only between sites with like neighbours, and to about 0.03 electron. A positive imbalance makes Vzz more positive, but uneven p orbitals, which aren't counted, often outweigh it.", "At Ru1, Ru2 and Ru3, a coarser mesh of k-points may change the gradient by up to a quarter, or by 0.04 × 10²¹ V/m² where it is small.", "Where the asymmetry is near 1, Vzz's sign and axis say little.", "The remaining notes are on the crystal's structure and ground state.", "The crystal lies 36 meV per atom above another structure of this formula, one from the Materials Project in space group P6_3/mmc."]}, "run_times": {"this_property": ["r²SCAN single point with electric field gradients, 2 runs (4 atoms): 23 s (7,056 k-points) and 43 s (17,748 k-points) on 16 vCPUs (AMD EPYC).", "r²SCAN single point (4 atoms, 3,740 k-points): 57 s on 4 vCPUs (AMD EPYC).", "Together these used 21 vCPU-minutes."]}}